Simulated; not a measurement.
{"formula": "K2RuBr4Cl2", "space_group": "C2/m", "property": "altermagnetism and spin splitting", "method": {"name": "r²SCAN+rVV10", "program": "dft", "known_error": "Its classing of a given order agreed with a second analysis for all 137 antiferromagnets in our tests, so it is as sure as the calculated order and structure."}, "notes": ["The remaining notes are on the crystal's structure and ground state.", "Without a U, the gap in r²SCAN+rVV10 of a compound with moments on an open d shell can be several times too narrow.", "r²SCAN+rVV10 can choose the wrong magnetic order, or give one to a crystal that really has none."], "caution": "The crystal's structure or ground state is in some doubt; see the notes after the results.", "values": {"is_altermagnet": false, "largest_spin_moment_within_a_sphere_μB": 1.33}, "structure": {"cell": {"a": 11.782, "b": 7.32, "c": 7.449, "beta": 128.46}, "sites": [["K", "4i", 0.249, 0, 0.7232], ["Ru", "2a", 0, 0, 0], ["Br", "8j", 0.0272, 0.241, 0.79], ["Cl", "4i", 0.2466, 0, 0.2874]], "relaxed_in": "r²SCAN+rVV10", "starting_structure": "a calculated one from the Alexandria database"}, "ground_state": {"method": "r²SCAN+rVV10", "program": "dft", "energy_above_hull_meV_per_atom": 0, "magnetic_order": "antiferromagnetic"}, "notes_on_the_results": {"notes": ["In the calculated order, spins are opposed in all of the Ru–Ru pairs at 6.94 Å and in all at 7.00 Å. The real crystal's pattern can be another.", "It isn't an altermagnet, since a translation takes one spin's atoms to the other's, which makes the two spins' bands the same at every k-point. None of the orders that were searched is one.", "The remaining notes are on the crystal's structure and ground state.", "The ground state leaves out spin–orbit coupling, which is strong on Ru, and can change or remove the moments, and with them the order and any gap."]}}